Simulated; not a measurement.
{"formula": "Y6OsI10", "space_group": "P-1", "property": "orbital make-up of the electronic states", "method": {"name": "r²SCAN+rVV10, with Löwdin's projections of the states", "program": "our DFT code", "known_error": "In our tests on 61 crystals, our DFT code and VASP agreed within 0.05 eV on a centre and 1 point on a share nine times in ten, but another choice of orbitals often changes a share by 10 to 60% of itself, and typically moves a centre by 0.1 eV, or by 0.3 for an early metal's d and 0.7 for a metal's p."}, "notes": ["Our DFT code projects the states on free atoms' orbitals, made orthogonal by Löwdin's method, and our own script averages over energy, so counts and shares are approximate.", "A shell's centre is the mean energy of the middle 80% of its filled states, over all its element's atoms, and its marks are the means around their 10% and 90% points. Its count includes its share of the bonds, so a formally empty shell has one too.", "Energies are from the valence-band top, and states are counted down to −12 eV, or −17 for Y 4d and I 5p. A shell may have gaps between its marks, so its centre is a mean and needn't be a level. Weight in a distant band can pull a mark far out, and the centre too.", "The shares of the highest filled and the lowest empty state are means over any states that are degenerate with them. Those within 0.3 eV can differ, since a flatter band nearby can outweigh that state.", "The rest of the states lies in shells that aren't named, such as most elements' outer s, or in no orbital, as between the atoms. Most metals' empty p shells aren't projected on, so their neighbours' counts and shares take in part of that weight.", "The d shell of Y is wide enough to take in part of the neighbours' states, so its weight in the filled states can be too high.", "These states are calculated without spin–orbit coupling, which would split I 5p and Os 5d."], "caution": "The crystal's structure or ground state is in some doubt; see the notes after the results.", "values": {"filled_shells": {"Y 4d": {"electrons_per_atom": 2.0, "centre_eV": -2.94, "lower_mark_eV": null, "upper_mark_eV": -0.2}, "Os 5d": {"electrons_per_atom": 7.0, "centre_eV": -2.1, "lower_mark_eV": -2.6, "upper_mark_eV": -1.7}, "I 5p": {"electrons_per_atom": 5.3, "centre_eV": -4.06, "lower_mark_eV": -5.3, "upper_mark_eV": -2.9}}, "shares_within_0.3_eV_of_the_valence_band_top_percent": {"Y 4d": 72, "I 5p": 8, "the rest": 20}, "shares_within_0.3_eV_of_the_conduction_band_bottom_percent": {"Y 4d": 71, "I 5p": 11, "the rest": 18}, "shares_of_the_highest_filled_state_percent": {"Y 4d": 70, "I 5p": 10, "the rest": 19}, "shares_of_the_lowest_empty_state_percent": {"Y 4d": 69, "I 5p": 11, "the rest": 19}}, "structure": {"cell": {"a": 7.632, "b": 9.481, "c": 9.676, "alpha": 107.84, "beta": 97.28, "gamma": 105.02}, "sites": [["Y", "2i", 0.0283, 0.7259, 0.9195], ["Y", "2i", 0.1154, 0.0409, 0.7504], ["Y", "2i", 0.3637, 0.1328, 0.1723], ["Os", "1a", 0, 0, 0], ["I", "2i", 0.0882, 0.3719, 0.8185], ["I", "2i", 0.2034, 0.7301, 0.6438], ["I", "2i", 0.2723, 0.0919, 0.4676], ["I", "2i", 0.3593, 0.4622, 0.2773], ["I", "2i", 0.4479, 0.8105, 0.0917]], "relaxed_in": "r²SCAN+rVV10", "starting_structure": "a calculated one from the Materials Project"}, "ground_state": {"method": "r²SCAN+rVV10", "program": "our DFT code", "energy_above_hull_meV_per_atom": 0, "magnetic_order": "none"}, "notes_on_the_results": {"notes": ["Part of Y 4d lies far down, among the s bands, which pull its lower mark down to −8.3 eV, so that isn't given as a value.", "The remaining notes are on the crystal's structure and ground state.", "In r²SCAN+rVV10, a gap as narrow as this crystal's is often half the real one, or less."]}, "run_times": {"this_property": ["Our DFT code, r²SCAN+rVV10 single point with density of states (17 atoms, 4×4×4 k-mesh, 392-point k-mesh for the density of states): 3.2 min on 16 vCPUs (AMD EPYC)."]}}